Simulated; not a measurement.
{"formula": "C8H16B2CaN4", "space_group": "Ccce", "property": "refractive index and optical absorption", "method": {"name": "r²SCAN+rVV10 by independent particles, moved to HSE06's gap, without excitons, local fields, phonons or spin–orbit coupling", "program": "dft", "known_error": "In our tests on 54 crystals with direct gaps over 1.2 eV, it missed the refractive index measured below the gap by 3% on average, while Abbe numbers were about a quarter too high, and absorption near the edge was often only half the measured."}, "notes": ["Local fields would lower the index and the absorption most for light polarised perpendicular to its layers. In our tests on four layered semiconductors, that index less the one within the layers was 0.2 to 0.6 too high, so a large birefringence may be half the real one, and a small one many times too small or of the wrong sign.", "The remaining notes are on the crystal's structure and ground state.", "The gap in r²SCAN+rVV10 is typically 20 to 30% too narrow, by our tests."], "structure": {"origin_choice": 2, "cell": {"a": 10.288, "b": 10.919, "c": 11.073}, "sites": [["Ca", "4a", 0, 0.25, 0.25], ["B", "8e", 0.2699, 0.25, 0.25], ["C", "16i", 0.0783, 0.0973, 0.5085], ["C", "16i", 0.0673, 0.0135, 0.6021], ["N", "16i", 0.0108, 0.0839, 0.4063], ["H", "16i", 0.1222, 0.0261, 0.6847], ["H", "16i", 0.1417, 0.1761, 0.5169], ["H", "16i", 0.1641, 0.1807, 0.8107], ["H", "16i", 0.2012, 0.1896, 0.1812]], "relaxed_in": "r²SCAN+rVV10", "starting_structure": "a measured one from the Crystallography Open Database"}, "values": {"refractive_index_at_long_wavelengths": 1.68, "electronic_permittivity": 2.82, "refractive_index_at_589_nm": 1.71, "refractive_index_at_589_nm_by_polarisation": {"along a": 1.67, "along b": 1.72, "along c": 1.75}, "birefringence_at_long_wavelengths": 0.071, "birefringence_at_589_nm": 0.075, "abbe_number": 26, "onset_of_direct_absorption_at_1_per_μm_eV": 4.42, "onset_above_band_gap_eV": 0.15, "onset_of_direct_absorption_at_10_per_μm_eV": 4.63, "direct_absorption_at_589_nm_per_μm": 0, "efficiency_of_an_ideal_solar_cell_0.5_μm_thick_by_direct_absorption_percent": 0.0}, "ground_state": {"method": "r²SCAN+rVV10", "program": "dft", "energy_above_hull_meV_per_atom": 366, "magnetic_order": "none"}, "notes_on_the_results": {"notes": ["Every transition is moved up by 0.97 eV, which makes the least direct gap 4.27 eV, as in HSE06. That is also its band gap.", "The transition across r²SCAN+rVV10's least direct gap, at Γ, is weak: its Kane energy 2|p|²/m is 0.06 eV, as a mean over polarisations (0.00 along a, 0.17 along b and 0.00 along c). The first transition at that point whose mean Kane energy is 1 eV or more lies 1.78 eV higher.", "Some polarisation reaches 1 per μm at 4.33 eV, and at 4.52 eV all of them do, a spread of 0.19 eV. By axis, it is first reached at 4.44 eV along a, 4.33 eV along b and 4.52 eV along c.", "Up to 11 eV, the mean ε₂, smoothed, has 6 peaks, of which the lowest in energy and the most prominent are 2.1 at 4.9 eV, 2.0 at 5.6 eV, 2.4 at 7.2 eV and 3.2 at 8.4 eV.", "The onsets share the error of HSE06's gap. In our tests on crystals other than halides to which it gave 4 to 6 eV, HSE06 missed 14 measured band gaps by 0.4 eV on average, nearly always too narrow, and 28 edges of absorption by as much, either way.", "The remaining notes are on the crystal's structure and ground state.", "Its volume ends 6% smaller than in the measured structure from which it began. The calculation leaves out thermal and zero-point expansion."]}, "run_times": {"this_property": ["HSE06 single point with band energies (62 atoms, 8 k-points, bands at 3 k-points): 35 s on 16 vCPUs (AMD EPYC).", "r²SCAN+rVV10 single point with independent-particle optics, 2 runs (62 atoms, 32 k-points): 24 s (1 k-point for the optics, 97 empty bands) and 3.5 min (160 empty bands) on 16 vCPUs (AMD EPYC).", "Together these used 72 vCPU-minutes."]}}